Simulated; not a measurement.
{"formula": "CsRbUO4", "space_group": "I4mm", "property": "effective masses", "method": {"name": "r²SCAN without spin–orbit coupling or phonons, as the bare bands' conductivity masses, averaged over each edge's carriers at 300 K", "program": "The DFT code and BoltzTraP2 26.3.1"}, "notes": ["A carrier's mass is the harmonic mean over directions.", "The distance to the next band is the least at one k-point, among the states within 0.1 eV of the edge.", "Values are capped at 50 mₑ. A heavier mass is only rough, and the interpolation's noise can make it far too light.", "In reality an actinide's 5f bands are much changed by spin–orbit coupling and by correlation, which are left out, so the figures for any edge that is made of them are only a rough guide.", "Coordinates of k are in the reciprocal axes of the conventional cell.", "The remaining notes are on the crystal's structure and ground state.", "Where empty 5f levels set the gap, that in r²SCAN can be far narrower than a hybrid functional's, and we haven't tested it against measurement.", "With spin–orbit coupling a gap in r²SCAN is usually too narrow, so it needn't be nearer the real one than the gap without."], "caution": "Some of these results are doubtful; see the notes after them.", "values": {"electron_mass_mₑ": "over 50", "electron_masses_by_direction_mₑ": {"in the ab plane": "over 50", "along c": "over 50"}, "electron_density_of_states_mass_mₑ": 48, "effective_density_of_conduction_states_at_300_K_per_cm3": 8.5e+21, "conduction_bottom_at": "zone-boundary point k = (0.5, 0.5, 0)", "distance_to_the_next_conduction_band_eV": 0.08, "hole_mass_mₑ": 2.4, "hole_masses_by_direction_mₑ": {"in the ab plane": 3.0, "along c": 1.7}, "hole_density_of_states_mass_mₑ": 2.4, "effective_density_of_valence_states_at_300_K_per_cm3": 9.4e+19, "valence_top_at": "zone-boundary point k = (0, 0, 1)", "distance_to_the_next_valence_band_eV": 0.26}, "structure": {"cell": {"a": 4.383, "c": 14.568}, "sites": [["Cs", "2a", 0, 0, 0], ["Rb", "2a", 0, 0, 0.3067], ["U", "2a", 0, 0, 0.6601], ["O", "2a", 0, 0, 0.5278], ["O", "2a", 0, 0, 0.7923], ["O", "4b", 0, 0.5, 0.1613]], "relaxed_in": "r²SCAN", "starting_structure": "a calculated one from the Alexandria database"}, "ground_state": {"method": "r²SCAN", "program": "dft", "energy_above_hull_meV_per_atom": 5, "magnetic_order": "none"}, "notes_on_the_results": {"notes": ["Electrons, whose edge lies at the zone-boundary point k = (0.5, 0.5, 0): 270 mₑ in the ab plane and 1700 along c, with a harmonic mean of 370. Their density-of-states mass, with all bands and valleys, is 48.5 mₑ. At the edge's own wavevector, the next band lies 0.08 eV higher. Among the states within 0.1 eV of the edge, that vertical distance is no smaller."], "on_the_method": {"known_error": "We have no test on bands as narrow as its electrons', whose masses depend strongly on the functional, and whose real carriers often hop as small polarons."}}, "run_times": {"this_property": ["r²SCAN single point with band energies, 4 runs (7 atoms, 64 k-points): from 5 s (bands at 20 k-points) to 18 s (bands at 48 k-points) on 4 vCPUs, summing to 41 s.", "r²SCAN single point with band energies, 2 runs (7 atoms, 64 k-points, bands at 320 k-points): 15 to 18 s each on 16 vCPUs (Intel Xeon).", "BoltzTraP2, band interpolation and Boltzmann transport (7 atoms, 7 bands, 160 irreducible k-points): 7 s on 4 vCPUs (AMD EPYC).", "Together these used 12 vCPU-minutes."]}}